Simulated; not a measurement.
{"formula": "Ag2CuP2O7", "space_group": "C2/c", "property": "magnetic ground state among collinear orders", "method": {"name": "r²SCAN", "program": "dft", "known_error": "On insulators without a U in our tests, it told rightly whether a magnet has a net moment or is an antiferromagnet in 124 of 135, missed measured ordered moments by 0.4 μB on average, and gave an order to 9 of 22 that really have none. Its competing phases and elements may have used one too. Put on one zero, their energies agreed within 0.13 meV per atom in nine of ten, but about one magnetic run in fifty ended in another state."}, "notes": ["The moments are spins alone, and a site's is that within a sphere whose radius is about 0.4 of its atom's shortest bond.", "A label such as O2 counts that element's sites, in the structure's order."], "caution": "Some of these results are doubtful; see the notes after them.", "structure": {"cell": {"a": 16.031, "b": 5.438, "c": 8.487, "beta": 119.45}, "sites": [["Ag", "8f", 0.2355, 0.1574, 0.2857], ["Cu", "4a", 0, 0, 0], ["P", "8f", 0.1007, 0.3428, 0.8455], ["O", "4e", 0, 0.5091, 0.25], ["O", "8f", 0.1005, 0.1898, -0.0027], ["O", "8f", 0.1014, 0.1821, 0.6976], ["O", "8f", 0.1802, 0.4711, 0.4181]], "relaxed_in": "r²SCAN", "starting_structure": "a calculated one from the Materials Project"}, "values": {"magnetic_order": "antiferromagnetic", "kind_of_order_is_decided_in_this_method": true, "net_moment_μB_per_formula_unit": 0.0, "site_moments_μB": {"Cu": [0.68, -0.68], "O2": [0.05, -0.05], "O3": [0.05, -0.05]}, "list_of_orders": [{"order": "spins opposed in all of the Cu–Cu pairs at 4.24 Å, none at 5.44 Å and none at 7.50 Å", "energy_meV_per_magnetic_atom": -7.9}, {"order": "the ground state's order (spins opposed in all of the Cu–Cu pairs at 4.24 Å, none at 5.44 Å and all at 7.50 Å)", "energy_meV_per_magnetic_atom": -7.7}, {"order": "spins opposed in all of the Cu–Cu pairs at 4.24 Å, all at 5.44 Å and half at 7.50 Å", "energy_meV_per_magnetic_atom": -7.6}, {"order": "spins opposed in half of the Cu–Cu pairs at 4.24 Å, all at 5.44 Å and half at 7.50 Å", "energy_meV_per_magnetic_atom": -4.0}, {"order": "parallel spins", "energy_meV_per_magnetic_atom": 0}]}, "ground_state": {"method": "r²SCAN", "program": "dft", "energy_above_hull_meV_per_atom": 0}, "notes_on_the_results": {"notes": ["By their coarse meshes of k-points, the list's energies can be several meV off.", "Spins are opposed in all of the Cu–Cu pairs at 4.24 Å and in none at 5.44 Å. The spins form alternating (001) layers, 3.7 Å apart.", "This is the lowest state found from nine collinear starts. The list's distances and energies, per Cu, are from rougher runs with fewer k-points, on the structure relaxed from parallel spins. With the full k-points, and relaxed only where that promised a gain, this state lies 7.7 meV per Cu below parallel spins. Relaxing this order promised next to no gain, so its structure is the one to which the parallel start relaxed. The order that is lowest in the list has no final run to set against this one, so the pattern of the opposed spins is in doubt. The list leaves out further states, from −3.9 up.", "Without a U, the gap in r²SCAN of a compound with moments on an open d shell can be several times too narrow."]}}